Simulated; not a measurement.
{"formula": "C10H8BrS8", "space_group": "C2/c", "property": "orbital make-up of the electronic states", "method": {"name": "r²SCAN+rVV10, with Löwdin's projections of the states", "program": "our DFT code", "known_error": "In our tests on 61 crystals, our DFT code and VASP agreed within 0.05 eV on a centre and 1 point on a share nine times in ten, but another choice of orbitals often changes a share by 10 to 60% of itself, and typically moves a centre by 0.1 eV, or by 0.3 for an early metal's d and 0.7 for a metal's p."}, "notes": ["Our DFT code projects the states on free atoms' orbitals, made orthogonal by Löwdin's method, and our own script averages over energy, so counts and shares are approximate.", "A shell's centre is the mean energy of the middle 80% of its filled states, over all its element's atoms, and its marks are the means around their 10% and 90% points. Its count includes its share of the bonds, so a formally empty shell has one too.", "Energies are from the Fermi level, and states are counted down to −12 eV, or −17 for C 2p, S 3p and Br 4p. A shell may have gaps between its marks, so its centre is a mean and needn't be a level. Weight in a distant band can pull a mark far out, and the centre too.", "Densities of states are of both spins, and are converged to about 5%, except beside narrow peaks and in dips. Those at the Fermi level are averaged over about 0.1 eV, so beside a steep edge they take in its tail.", "The rest of the states lies in shells that aren't named, such as most elements' outer s, or in no orbital, as between the atoms.", "These states are calculated without spin–orbit coupling, which would split Br 4p."], "caution": "The crystal's structure or ground state is in some doubt; see the notes after the results.", "values": {"filled_shells": {"C 2p": {"electrons_per_atom": 3.0, "centre_eV": null, "lower_mark_eV": null, "upper_mark_eV": -3.4}, "H 1s": {"electrons_per_atom": 0.6, "centre_eV": -6.41, "lower_mark_eV": -9.3, "upper_mark_eV": -3.8}, "S 3p": {"electrons_per_atom": 3.9, "centre_eV": null, "lower_mark_eV": null, "upper_mark_eV": -1.7}, "Br 4p": {"electrons_per_atom": 5.7, "centre_eV": -1.23, "lower_mark_eV": -1.7, "upper_mark_eV": -1.1}}, "states_at_the_fermi_level_per_eV_per_atom": 0.065, "mean_states_per_eV_per_atom_in_ranges_from_the_fermi_level": {"−1.5 to 0 eV": 0.22, "−0.3 to 0 eV": 0.083, "0 to 0.3 eV": 0.075, "0 to 1.5 eV": 0.025}, "shares_at_the_fermi_level_percent": {"S 3p": 60, "C 2p": 33, "Br 4p": 3, "the rest": 3}, "states_at_the_fermi_level_per_eV_per_atom_of_its_element": {"C 2p": 0.058, "H 1s": 0.001, "S 3p": 0.13, "Br 4p": 0.055}}, "structure": {"cell": {"a": 12.638, "b": 10.894, "c": 11.128, "beta": 102.19}, "sites": [["C", "8f", 0.0338, 0.0026, 0.0574], ["C", "8f", 0.1551, 0.0735, 0.2594], ["C", "8f", 0.1591, 0.052, 0.7635], ["C", "8f", 0.1632, 0.4257, 0.5649], ["C", "8f", 0.1928, 0.4556, 0.0105], ["H", "8f", 0.1142, 0.3722, 0.4901], ["H", "8f", 0.1191, 0.4031, 0.975], ["H", "8f", 0.1176, 0.4426, 0.6366], ["H", "8f", 0.2335, 0.4719, 0.9349], ["S", "8f", 0.0761, 0.1399, 0.1285], ["S", "8f", 0.0845, 0.1285, 0.6361], ["S", "8f", 0.2214, 0.1714, 0.3731], ["S", "8f", 0.2248, 0.1481, 0.8791], ["Br", "4e", 0, 0.4126, 0.25]], "relaxed_in": "r²SCAN+rVV10", "starting_structure": "a measured one from the Crystallography Open Database"}, "ground_state": {"method": "r²SCAN+rVV10", "program": "our DFT code", "energy_above_hull_meV_per_atom": 196, "magnetic_order": "none"}, "notes_on_the_results": {"notes": ["Part of C 2p lies far down, among the s bands, which pull its lower mark down to −13.2 eV, and can pull its centre too, which comes out at −7.27 eV, so neither is given as a value.", "Part of S 3p lies far down, among the s bands, which pull its lower mark down to −9.7 eV, and can pull its centre too, which comes out at −5.05 eV, so neither is given as a value.", "Within 1.5 eV of the Fermi level the density of states, per eV and atom and averaged over about 0.1 eV, is highest (0.92) at −1.20 eV. It stays above half of that from −1.33 to −1.07 eV. Unaveraged, it is under 0.002, as in a gap or a very light band, from about +0.67 to +1.62 eV.", "The remaining notes are on the crystal's structure and ground state.", "The ground state's bands, in r²SCAN+rVV10, touch or overlap only slightly, and that functional can close a real gap."]}, "run_times": {"this_property": ["Our DFT code, r²SCAN+rVV10 single point with density of states (54 atoms, 100 k-points, 384-point k-mesh for the density of states): 1.7 min on 16 vCPUs (AMD EPYC)."]}}